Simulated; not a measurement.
{"formula": "Ag2Se", "space_group": "Pnma", "property": "a calculation that gave no result", "of": {"calculation": "G₀W₀", "settings": {"start": "HSE06"}}, "method": {"name": "G₀W₀, for the crystal as relaxed in r²SCAN", "program": "dft"}, "notes": ["The remaining notes are on the crystal's structure and ground state.", "r²SCAN puts Cu's and Ag's filled d levels too high, so such a compound's gap is typically 0.6 to 1.1 eV too narrow, and can close."], "structure": {"cell": {"a": 7.163, "b": 4.887, "c": 6.993}, "sites": [["Ag", "4c", 0.0763, 0.25, 0.2012], ["Ag", "4c", 0.3899, 0.25, 0.9292], ["Se", "4c", 0.2823, 0.25, 0.5307]], "relaxed_in": "r²SCAN", "starting_structure": "a calculated one from the Open Quantum Materials Database"}, "ground_state": {"method": "r²SCAN", "program": "dft", "energy_above_hull_meV_per_atom": 9, "magnetic_order": "none"}, "notes_on_the_results": {"notes": ["The basis couldn't be extrapolated, since the starting functional has too narrow a gap, or doesn't converge, on the coarser k-meshes to which we limit that step. It counts as no value, but on 32 k-points and with nothing extrapolated, the gap was 0.32 eV at the start and 0.34 in G₀W₀.", "The remaining notes are on the crystal's structure and ground state.", "The crystal lies 9 meV per atom above another structure of this formula, a measured one (COD 2230972) in space group P2_12_12_1."]}, "run_times": {"this_calculation": ["G₀W₀@HSE06 quasiparticle energies with their ground state, 2 runs (12 atoms, 664 bands, 100 eV screening cutoff): 45 s (16 k-points) and 47 s (32 k-points) on 16 vCPUs (AMD EPYC).", "G₀W₀@HSE06 quasiparticle energies with their ground state (12 atoms, 2 k-points, 664 bands, 100 eV screening cutoff): 20 s on 4 vCPUs (AMD EPYC).", "Together these used 26 vCPU-minutes."]}}